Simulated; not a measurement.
{"material": "amorphous Ga₂O₃", "defect": "electrons trapped by the film itself, singly and as a closed-shell pair", "method": "These results are calculated by density functional theory, in the hybrid HSE06 unless a key names another functional. The film is modelled by 6 periodic cells, with no surface, which were chosen from 8 for a low energy and a wide gap. First the learned potential PET-MAD-S 1.6 quenched them from the melt at about 50 K/ps, with springs to keep hot anions from pairing. r²SCAN then aged each by keeping whichever of over 100 local disturbances lowered it, and r²SCAN+rVV10 relaxed it to zero stress. Plain r²SCAN then relaxed its atoms once more. Each site is one cell, with the deepest trap that was found in it at each charge. A pair can lie elsewhere than a single carrier, or switch several bonds, so U needn't be one trap's. Our plane-wave PAW DFT code relaxed each charge at fixed volume and spin, first in r²SCAN (500 eV) from distorted starts and from the neighbouring charges' structures, and then in HSE06 (450 eV) from the best of those, at the k-point (¼, ¼, ¼), with Γ too for the band edges. Spin–orbit coupling and zero-point motion are left out. Charged cells have Kumagai and Oba's correction, and vertical levels that of Gake et al., both in our own code, with the film's dielectric constants from perturbation theory in r²SCAN, at Γ in one to three of its cells.", "known_error": "In our tests, mostly on vacancies, H and main-group guests in oxides and nitrides, a site's thermodynamic level in HSE06 moved by 0.05 eV in VASP at the same structures (root mean square), by 0.2 in a cell four times as large, and by 0.2 with 60% more starts, which moved a mean of six sites by 0.1. Most hardly moved, and a few by 1 eV or more. Those starts moved HSE06's vertical levels by 0.4 eV, and formation energies in both HSE06 and r²SCAN by 0.2, apart from two sites in Si₃N₄. Where we compared them, HSE06's gaps of such cells lay from about 1.5 eV under measured ones (SiO₂ and AlN) to about 1 over (Nb₂O₅), so whether a level near an edge is in a real film's gap isn't settled.", "check_against_measurements": "In HSE06, eleven vertical levels in amorphous oxides were 0.9 eV from measured absorption, photoemission and detrapping energies (root mean square), which misses our bar of 0.6, though an absorption also has the attraction that these leave out. The error in a change was 1.2 eV, against 2.1 for predicting none. HSE06's thermodynamic levels in two silicate glasses failed against redox potentials in melts: under 80% of pairs were in order, and changes were worse than predicting none. A melt compensates each charge and these cells don't, and the errors follow the defect's charge, by about 1 eV for each unit.", "definitions": "A level is the Fermi level at which two relaxed charges are equal in energy, whatever barrier lies between them. A vertical level keeps the atoms of its first charge, and has no attraction between electron and hole. Each method's edges are its own highest filled and lowest empty levels of the same cell with nothing added. They can be tail states, and they and the film's own traps can lie on the miscoordinated atoms that a fast quench leaves. U is the level at which a charge gains an electron less that at which it loses one. A carrier counts as spread if under about half of it lies in a sphere of 15 atoms' volume. So small a cell can't hold a shallow, hydrogen-like state. A state with no unpaired electron is spin-restricted. Each method has its own state of each charge, which is the lowest that it found, except that one with a spread carrier has to be 0.7 eV lower to count. Charges that weren't tried can be lower, as the film itself can trap further carriers. A bond is any contact within 0.45 Å of the covalent radii's sum that no third atom bridges at over 80°. An atom's spin or share is that in its Voronoi cell.", "charges_tried": ["0", "−1", "−2"], "site": "1 of 6", "the_host_cells_atoms_by_number_of_bonds_in_r2scan": {"Ga": {"4": 16, "5": 20, "6": 6}, "O": {"2": 1, "3": 50, "4": 12}}, "structure_before_relaxing_made_from_the_r2scan_host": {"lattice_angstrom": [[11.111, 0.098, 0.059], [0.102, 10.433, 0.263], [0.052, 0.265, 10.515]], "positions_angstrom": {"Ga1": [1.2, 8.9, 10.68], "Ga2": [6.72, 6.31, 1.29], "Ga3": [4.69, 10.46, 4.02], "Ga4": [2.4, 1.36, 5.32], "Ga5": [0.75, 6.71, 3.29], "Ga6": [3.93, 7.1, 3.35], "Ga7": [7.64, 6.76, 4.57], "Ga8": [7.87, 10.58, 6.47], "Ga9": [4.87, 10.24, 7.3], "Ga10": [8.64, 5.41, 9.49], "Ga11": [9.61, 8.95, 4.11], "Ga12": [8.02, 1.93, 9.23], "Ga13": [0.39, 2.63, 6.72], "Ga14": [7.77, 4.08, 3.4], "Ga15": [0.97, 6.97, 7.98], "Ga16": [3.79, 9.96, 0.9], "Ga17": [10.51, 0.43, 1.22], "Ga18": [8.23, 3.24, 6.55], "Ga19": [3.12, 8.26, 6.11], "Ga20": [4.16, 3.68, 3.56], "Ga21": [2.59, 4.76, 1.36], "Ga22": [6.22, 7.37, 7.66], "Ga23": [4.3, 7.14, -0.04], "Ga24": [2.93, 4.66, 9.01], "Ga25": [0.08, 9.61, 6.34], "Ga26": [8.02, 1.29, 3.11], "Ga27": [6.53, 9.09, 2.54], "Ga28": [5.93, 2.19, 5.08], "Ga29": [11.17, 5.56, 0.23], "Ga30": [2.01, 1.66, 2.13], "Ga31": [10.14, 5.52, 5.84], "Ga32": [9.03, 7.78, 7.33], "Ga33": [10.0, 10.26, 9.36], "Ga34": [2.04, 0.91, 8.44], "Ga35": [4.84, 1.81, 9.4], "Ga36": [6.63, 9.51, 9.96], "Ga37": [2.34, 5.07, 5.67], "Ga38": [6.11, 4.3, 9.17], "Ga39": [0.19, 2.93, 9.98], "Ga40": [1.76, 9.59, 3.54], "Ga41": [5.45, 4.99, 6.27], "Ga42": [9.3, 7.79, 1.32], "O43": [0.67, 5.65, 4.84], "O44": [8.42, 4.74, 5.06], "O45": [9.87, 1.63, 9.94], "O46": [1.35, 1.06, 3.73], "O47": [4.57, 8.45, 7.22], "O48": [9.44, 6.3, 0.33], "O49": [6.98, 5.29, 10.53], "O50": [6.32, 3.35, 6.48], "O51": [10.19, 9.11, 7.94], "O52": [9.38, 10.47, 2.79], "O53": [3.31, 0.21, 2.27], "O54": [7.96, 6.62, 8.27], "O55": [5.05, 6.97, 1.65], "O56": [0.92, 10.22, 9.39], "O57": [5.86, 0.36, 5.68], "O58": [6.41, 2.52, 10.02], "O59": [6.35, 0.44, 2.95], "O60": [6.27, 6.57, 5.77], "O61": [1.62, 4.32, 10.32], "O62": [8.36, 1.51, 7.41], "O63": [7.78, 8.47, 3.81], "O64": [10.22, 7.58, 2.89], "O65": [8.16, 10.44, 9.82], "O66": [10.25, 4.5, 9.85], "O67": [0.38, 8.89, 4.62], "O68": [3.64, 5.74, 10.38], "O69": [8.52, 2.85, 2.34], "O70": [0.92, 5.52, 1.83], "O71": [4.03, 4.3, 5.38], "O72": [4.33, 3.49, 8.84], "O73": [3.28, 6.74, 5.17], "O74": [3.1, 8.75, 10.64], "O75": [2.18, 5.53, 7.55], "O76": [7.44, 8.9, 7.27], "O77": [5.54, 0.32, 8.58], "O78": [3.28, 0.93, 7.07], "O79": [2.23, 7.81, 2.95], "O80": [1.09, 9.78, 1.73], "O81": [7.93, 3.86, 8.5], "O82": [5.6, 9.77, 0.94], "O83": [10.49, 6.39, 7.51], "O84": [9.42, 10.05, 5.62], "O85": [0.97, 7.19, 9.83], "O86": [3.13, 3.08, 2.04], "O87": [3.21, 1.14, 9.99], "O88": [0.48, 1.89, 1.13], "O89": [9.24, 7.21, 5.5], "O90": [3.11, 9.82, 5.07], "O91": [5.81, 7.92, 9.49], "O92": [5.99, 3.47, 3.66], "O93": [4.11, 1.82, 4.41], "O94": [7.49, 8.07, 1.14], "O95": [7.46, 5.83, 2.9], "O96": [3.5, 5.32, 2.93], "O97": [1.15, 2.55, 8.43], "O98": [0.75, 0.82, 6.42], "O99": [10.28, 9.09, 0.47], "O100": [5.37, 5.64, 8.01], "O101": [1.76, 3.19, 5.65], "O102": [7.83, 1.84, 4.92], "O103": [1.56, 8.43, 7.06], "O104": [5.03, 8.63, 3.61], "O105": [10.06, 3.75, 6.6]}}, "gap_in_hse06_ev": 3.86, "gap_in_r2scan_ev": 2.68, "levels": [{"charges": "0/−1", "above_valence_edge_in_hse06_ev": null, "below_conduction_edge_in_hse06_ev": null, "notes_on_hse06": ["Here there is no value, as a carrier is spread over the cell at charge −1."]}, {"charges": "−1/−2", "above_valence_edge_in_hse06_ev": null, "below_conduction_edge_in_hse06_ev": null, "notes_on_hse06": ["Here there is no value, as a carrier is spread over the cell at charge −1."]}, {"charges": "0/−2", "above_valence_edge_in_hse06_ev": 4.84, "below_conduction_edge_in_hse06_ev": -0.97, "above_valence_edge_in_r2scan_ev": 3.88, "notes_on_hse06": ["Here it lies above the conduction edge, so charge −2 is at best metastable."]}], "vertical_levels": [{"from_charge": "−2", "to_charge": "−1", "above_valence_edge_in_hse06_ev": 3.23, "below_conduction_edge_in_hse06_ev": 0.63}], "states_in_hse06": [{"charge": "0", "unpaired_electrons": 0, "lowest_of_the_charges_tried_at_fermi_levels": "throughout the gap", "unpaired_electrons_tried_in_either_method": [0], "starts": {"HSE06": 1, "r²SCAN": 1}, "largest_force_ev_per_angstrom": 0.018}, {"charge": "−1", "unpaired_electrons": 1, "carriers": "some spread over the cell", "atoms_with_most_spin": [{"atom": "Ga1", "spin": 0.02, "bonds": "O at 1.86, O at 1.90, O at 1.92, O at 1.94, O at 2.03 Å"}], "unpaired_electrons_tried_in_either_method": [1], "starts": {"HSE06": 6, "r²SCAN": 12}, "largest_force_ev_per_angstrom": 0.006}, {"charge": "−2", "unpaired_electrons": 0, "carriers": "bound", "correction_included_in_hse06_ev": 0.59, "shortest_new_or_shortened_unbridged_contacts_between_the_films_cations": ["Ga17–Ga33 at 2.53 Å"], "trapped_pairs": [{"what": "a pair of electrons", "mainly_on": [{"atom": "Ga17", "share": 0.33, "bonds": "O at 1.91, O at 1.95, O at 2.00, Ga at 2.53 Å"}]}], "other_minima": [{"uncorrected_energy_over_this_in_hse06_ev": -0.25, "unpaired_electrons": 0, "carriers": "some spread over the cell"}], "unpaired_electrons_tried_in_either_method": [0], "starts": {"HSE06": 2, "r²SCAN": 25}, "largest_force_ev_per_angstrom": 0.024, "relaxed_positions_of_atoms_that_moved_over_0.15_angstrom": {"Ga12": [8.08, 1.97, 9.03], "Ga13": [0.31, 2.59, 6.89], "Ga33": [10.14, 10.36, 9.59], "Ga42": [9.34, 7.64, 1.35], "O45": [10.01, 1.89, 8.88], "O48": [9.4, 6.01, 0.55], "O50": [6.26, 3.45, 6.37], "O56": [1.07, 10.15, 9.41], "O62": [7.98, 1.58, 7.22], "O66": [10.33, 4.5, 9.7], "O69": [8.45, 2.85, 2.2], "O85": [1.12, 7.05, 9.82], "O97": [1.38, 2.61, 8.45], "O99": [10.38, 8.56, 0.22], "O102": [7.82, 2.12, 4.71]}}]}